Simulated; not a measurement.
{"formula": "ScAm3O6", "space_group": "R-3", "property": "magnetic ordering temperature, exchange couplings and magnons", "method": {"name": "r²SCAN fit to collinear orders' energies, with a classical Monte Carlo", "program": "The DFT code and UppASD 6.0.2", "known_error": "Our tests had too few crystals with such spins to give its error."}, "notes": ["The couplings are from the energies of collinear orders, with the relaxed crystal held. 23 runs were made, in cells of up to 40 atoms. The k-meshes have 36 to 81 points.", "The Curie–Weiss temperature is much rougher than an ordering temperature, and can have the wrong sign where couplings compete.", "With the same couplings, quantum spins S would have mean-field and Curie–Weiss temperatures (S + 1)/S times as large as these classical ones.", "The remaining notes are on the crystal's structure and ground state.", "Nearly all the compounds of Am from which the hull is built are copies of like elements' compounds, so a missing competing phase is likelier than usual.", "A partly filled 5f shell has several states in r²SCAN, and a calculation can end in one that is up to 0.1 eV per atom above the lowest, with another gap and another ranking of the magnetic orders. In our tests against measurement, r²SCAN bound trivalent americium too weakly, by about 0.8 eV for each Am atom, and tetravalent by 0.4. So it can make americium divalent where it really isn't.", "The ground state's moments on americium are the spins alone, without the orbital moments that spin–orbit coupling brings. In trivalent americium, the usual kind, the orbital moment cancels the spin, so americium may really have no moment.", "r²SCAN puts the filled 5f levels of americium too high and the empty ones too low, so the real gap may be much wider than r²SCAN's, as it was by 1.5 to 2 eV in our tests of three dioxides.", "With spin–orbit coupling a gap in r²SCAN is usually too narrow, so it needn't be nearer the real one than the gap without.", "r²SCAN can choose the wrong magnetic order, or give one to a crystal that really has none."], "structure": {"cell": {"a": 9.789, "c": 11.099}, "sites": [["Sc", "3a", 0, 0, 0], ["Sc", "3b", 0, 0, 0.5], ["Am", "18f", 0.0437, 0.2663, 0.2021], ["O", "18f", 0.0315, 0.1856, 0.8841], ["O", "18f", 0.0364, 0.2073, 0.4054]], "relaxed_in": "r²SCAN", "starting_structure": "a guess, made by putting other elements into another crystal's structure, with its cell estimated from like compounds, by learned potentials and a fit to DFT's volumes"}, "values": {"curie_temperature_K": null}, "ground_state": {"method": "r²SCAN", "program": "dft", "energy_above_hull_meV_per_atom": 36, "magnetic_order": "ferromagnetic"}, "notes_on_the_results": {"notes": ["Because of the f moments of Am, none of the figures below is given as a value.", "They are fitted to E = −Σ J e·e over pairs of unit vectors, so a positive J favours parallel spins. There are 16 couplings, out to 6.8 Å, which take in those of longer bonds. Of the couplings, 5 are too small to tell from none, and taken as none. The fit misses the energies by 0.12 meV per spin, where those energies span 28 meV per spin. The spins are Am 6.0 μB, by the orders' net moments. Spin–orbit coupling is left out, and the functional describes the f moments of Am badly, so what follows may be far from the truth.", "The chief couplings in meV, each with the first atom's number of such neighbours: Am–Am +8.2 (1 at 3.59 Å), +7.8 (2 at 3.59 Å), +0.36 (1 at 3.65 Å), +2.6 (2 at 4.05 Å), +4.1 (2 at 4.19 Å), −0.24 (2 at 5.00 Å), +0.33 (2 at 5.10 Å), +1.0 (2 at 5.79 Å), +0.7 (2 at 6.07 Å), +0.13 (2 at 6.53 Å), +0.22 (1 at 6.60 Å).", "All of one atom's couplings add up to: Am +41.7 meV.", "In the model this order is stable against every small turn, so no spiral, canting or other order lies lower.", "In a classical Monte Carlo (UppASD) it orders at 118 K, against 161 K in mean field. The Curie–Weiss temperature is +161 K for these classical spins.", "Magnons, by UppASD's linear spin-wave theory without anisotropy: their band is 20 meV wide, and the stiffness D of ħω = Dq² is 34 meV Å². That is an exchange stiffness A of 1.6 pJ/m."]}, "run_times": {"this_property": ["r²SCAN single point, 23 runs (spin-polarised): from 33 s (20 atoms, 81 k-points) to 6.2 min (40 atoms, 36 k-points) on 16 vCPUs, summing to 50 min.", "UppASD, classical Heisenberg Monte Carlo temperature scan with the model's ground state and spin waves (6 spins and 57 couplings per cell, supercells of some thousands of spins): 16 s on 16 vCPUs (AMD EPYC).", "Together these used 13 vCPU-hours."]}}